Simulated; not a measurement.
{"formula": "Ce2Pd2Pb", "space_group": "P4/mbm", "property": "a calculation that gave no result", "of": {"calculation": "a vacancy", "settings": {"element": "Pb"}}, "method": {"name": "a vacancy, for the crystal as relaxed in r²SCAN", "program": "dft"}, "notes": ["The remaining notes are on the crystal's structure and ground state.", "r²SCAN leaves the 4f electron of trivalent Ce at the Fermi level, which can make an insulator a metal. A partly filled 4f shell has several states in r²SCAN, and a calculation can end in one that is up to 0.1 eV per atom above the lowest.", "r²SCAN can give a metal moments that are too large, or that the real one lacks, and can choose the wrong order."], "structure": {"cell": {"a": 7.956, "c": 3.85}, "sites": [["Ce", "4g", 0.1788, 0.6788, 0], ["Pd", "4h", 0.3759, 0.8759, 0.5], ["Pb", "2b", 0, 0, 0.5]], "relaxed_in": "r²SCAN", "starting_structure": "a measured one from the Crystallography Open Database"}, "ground_state": {"method": "r²SCAN", "program": "dft", "energy_above_hull_meV_per_atom": 0, "magnetic_order": "antiferromagnetic"}, "notes_on_the_results": {"notes": ["The calculation didn't finish."]}, "run_times": {"this_calculation": ["The learned potential PET-OMat, relaxations of a supercell with a vacancy (79 atoms, 2 defect positions): 32 s on 16 vCPUs (AMD EPYC).", "r²SCAN relaxation in a fixed cell, 2 runs (79 atoms, 8 k-points, spin-polarised): 42 min (6 steps) and 48 min (8 steps) on 16 vCPUs (Intel Xeon).", "r²SCAN single point, with its SCF unconverged, 3 runs (40 atoms, spin-polarised): from 1.9 h (144 k-points) to 3.6 h (16 k-points) on 16 vCPUs (Intel Xeon), summing to 7.7 h.", "r²SCAN single point, out of memory (40 atoms, 144 k-points, spin-polarised): 3 s on 32 vCPUs (Intel Xeon).", "r²SCAN single point (40 atoms, 16 k-points, spin-polarised): 20 min on 32 vCPUs (AMD EPYC).", "Together these used 158 vCPU-hours."]}}